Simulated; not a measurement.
{"formula": "ScCr2Ga4", "space_group": "I4/mmm", "property": "magnetocrystalline anisotropy and orbital moments", "method": {"name": "r²SCAN with spin–orbit coupling, in the projected form, by second variation, summed by tetrahedra", "program": "dft", "known_error": "On 20 ferromagnetic metals in our tests, given their measured structures and orders, it had the measured easy direction for 16 and the anisotropy constant within a factor of two for 10, but another order can reverse its sign. r²SCAN has no unique form for spins that can tilt. On 60 random magnets with small cells, in the DFT code but with smearing, older PAW data and coarser k-meshes, the spin–orbit part in its multicollinear form, which we trust less, differed from the projected form's by a median of 21%, and had the other sign for 6. In the projected form, second variation came within 10% of self-consistent runs for 56 of the 58 of those that had both."}, "notes": ["The anisotropy is for 0 K, and includes the dipolar energy. We haven't tested the orbital moments against measurements.", "The remaining notes are on the crystal's structure and ground state.", "r²SCAN puts the magnetic metals Cr, Fe and Co too low in energy beside many of their compounds, so one that has been made can seem unstable, most of all where that element is among its competing phases.", "r²SCAN can give a metal moments that are too large, or that the real one lacks, and can choose the wrong order."], "values": {"anisotropy_constant_MJ_per_m3": -0.68, "anisotropy_energy_meV_per_magnetic_atom": -0.23, "easy_plane_at_right_angles_to": "c", "direction_is_clear_of_the_k_point_error": true, "orbital_moments_μB": {"spins along c": {"Cr": -0.011}, "spins along a": {"Cr": -0.015}}}, "structure": {"cell": {"a": 6.565, "c": 5.139}, "sites": [["Sc", "2a", 0, 0, 0], ["Cr", "4d", 0, 0.5, 0.25], ["Ga", "8h", 0.3021, 0.3021, 0]], "relaxed_in": "r²SCAN", "starting_structure": "a calculated one from the Alexandria database"}, "ground_state": {"method": "r²SCAN", "program": "dft", "energy_above_hull_meV_per_atom": 29, "magnetic_order": "antiferromagnetic"}, "notes_on_the_results": {"notes": ["In the calculated order, spins are opposed in all of the Cr–Cr pairs at 2.57 Å. The real crystal's pattern can be another.", "Spin–orbit coupling is added to the collinear state by second variation. In r²SCAN the spin moments within atomic spheres are Cr ±3.01 μB.", "The spins lie in the plane at right angles to c. Along c they cost 0.235 meV per magnetic atom more, so K = −0.68 MJ/m³.", "In meV per magnetic atom, the energy along a less that along c is made of −0.143 from spin–orbit coupling in second variation with smearing, −0.001 from removing the smearing and −0.091 from the dipolar fields between the atoms (without a sample's shape). Half the change in each element's spin–orbit energy is Sc −0.005, Cr −0.080, Ga −0.059. That splits what two elements cause together equally between them, and would add up to the first part if second order were exact.", "Orbital moments are means over a site's atoms, projected on orthogonalised (Löwdin) atomic orbitals, in second variation, and positive where parallel to the atom's spin.", "The dipolar part is summed over the spin density of the run without spin–orbit coupling. It leaves out each atom's field on itself, taking an atom to be all the points that lie nearest to it. With touching spheres as the atoms, it would be −0.095 meV per magnetic atom, in place of −0.091.", "In its projected form, r²SCAN sees the spin density only along the direction that is being tested, so a tilt of the spins away from that direction has no exchange field.", "The finest k-mesh has 2,000 points. The directions' energies are summed on it by tetrahedra, which have no smearing but converge more slowly with the k-mesh. The density, the spin and orbital moments and the elements' shares have a Gaussian smearing of 0.1 eV. The PAW data and the cutoff, of 528 eV, are the defaults of the DFT code."]}, "run_times": {"this_property": ["r²SCAN single point (14 atoms, 250 k-points, spin-polarised): 29 s on 4 vCPUs (Intel Xeon).", "NumPy and SciPy, dipolar sum over the spin density: 8 s on 4 vCPUs (Intel Xeon).", "r²SCAN single point with force-theorem magnetic anisotropy, continued from the converged state (14 atoms, 250 k-points, 2,000-point k-mesh for the non-self-consistent bands, spin-polarised): 5.5 min on 4 vCPUs (Intel Xeon).", "Together these used 25 vCPU-minutes."]}}